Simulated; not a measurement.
{"property": "core-level binding energies and their shifts (XPS)", "surface": "hydroxylated monoclinic ZrO₂(-111), with 4.5 bridging OH per nm²", "species": "CF2 (difluorocarbene), after a reaction on the surface. It is split into CHFO (with OH from the slab, bonded to the surface's Zr) and F (bonded to the surface's Zr). Within the adsorbate 1 C–F bond opened. Within the slab 2 Zr–O bonds opened.", "structure_from": "r²SCAN+rVV10 in our DFT code relaxed it, after a search with a learned potential. That search was for the whole adsorbate and met this product on the way, so other products may lie lower, and the barrier to it wasn't calculated. In that functional it lies at -1.97 eV from the clean slab and the free adsorbate.", "series": ["Core levels of the products of the adsorption of CFx on hydroxylated monoclinic ZrO₂(-111), with 4.5 bridging OH per nm², changing the number of F", "Core levels of the products of the adsorption of CF2 on hydroxylated crystalline oxides, changing the oxide", "Core levels of the products of the adsorption of CF2 on monoclinic ZrO₂(-111), changing how the surface is ended"], "slab": "The slab was cut from the bulk crystal, with 3 trilayers, of which the lowest is held. Water was split on it, at places that were sought with the learned potential PET-MAD and ranked in r²SCAN+rVV10. Its back has the same ending, which is held too. Here its cell has 12 H, 78 O, 36 Zr, C and 2 F in all, on 1.33 nm², which makes 0.75 of the added species per nm². Every OH bridges two Zr, whereas half of those on the like face of HfO₂ are terminal, so the two differ in their sites as well as their cation.", "definition": "A binding energy is the energy that takes one electron out of that atom's core shell, with the other electrons relaxed and the nuclei held, as in the main line of an X-ray photoelectron spectrum (XPS). It counts from the clean face's vacuum level, with the substrate's own lines held where they are on the clean face, as spectra are aligned in practice. A measured spectrum counts from the sample's Fermi level, and so lies several eV lower, so it's the distances between the lines here, the substrate's included, that compare with one. A shift is this line less the other, so that a positive one is a higher binding energy. Its initial-state part is the change in the depth of the shell's Kohn–Sham level without a hole, and its final-state part is the rest, which is negative where the hole is better screened. Satellites, multiplets and vibrations are left out.", "method": "Plane-wave PAW DFT in VASP 6.6.1, in r²SCAN, HSE06 and PBEsol, all on that one structure, with a cutoff of 450 eV, real-space projectors, Gaussian smearing of 0.05 eV, the Γ point, and the Coulomb kernel cut off across the vacuum. The PAW files are H, O, Zr_sv, C and F. Each energy is the difference of two self-consistent total energies, with and without the hole (ΔSCF). The hole is spherical and has no spin, and the rest of the core is frozen. The runs have no spin. The electron leaves the slab. Our own classical correction turns the thin slab, with a hole in every cell, into a thick solid with one hole. It treats the hole as a charge in a layered dielectric (after Komsa and Pasquarello, Phys. Rev. Lett. 110, 095505, 2013), whose permittivity is the slab's own answer to a field in r²SCAN. With a hole the bands' fillings are held, with few or no empty bands, so VASP's warnings of too few bands and of their order are expected. The energy is minimised until a step gains under 3 meV, or for at most 16 steps (twice, if those still gain over 30), in PBEsol from the ground state's orbitals, and then in each other functional from the last one's. That aims at the state which grows out of the ground state, though where the hole pulls an empty level down, electrons can drift into it. Charges are Bader's, from critic2, and count the hole's own. They're only a rough guide to a shift, since a hole makes its atom's basin swell, and the border between two atoms of one element moves easily. So a species' gain of Bader electrons overstates what the hole draws from the slab, most of all where its atom is bonded to the surface. A bond here is a distance within about 0.4 Å of the sum of two covalent radii.", "scale": "The calculation gives only differences, so each functional is made to match one measured line of each element, which no shift depends on: F 1s at 694.31 eV in HF gas (as given by Beach, 1985); C 1s at 290.84 eV in CH4 gas (as given by Wang and Chong, 2025); Zr 3d5/2 at 178.8 eV from the Fermi level in zirconium (as given by the X-Ray Data Booklet), with HSE06 made to match r²SCAN on ZrCl4 gas instead; O 1s at 539.9 eV in H2O gas (as given by Ozaki et al., 2016). ", "known_errors": "Our lab check was on OH, water and small molecules on oxides, half of them on TiO₂. r²SCAN missed 14 measured shifts between two lines of one element in one sample by 0.30 eV on average, or 11% of their mean size (HSE06 by 0.31 eV and PBEsol by 0.29 eV), and by 1.1 at most, and had the right sign in 14 of the 14 of 0.2 eV or more. It missed 4 distances between lines of unlike elements by 0.34 eV on average, or 0.16% (HSE06 by 0.26 eV and PBEsol by 0.53 eV), and by 0.5 at most. That met our own marks. It had no case like this one, with such a species on this sort of substrate, so these values' errors may be larger. A transition metal's own line in a compound is less sure: r²SCAN missed 6 measured shifts of Ti, Cr, Fe and Co between gases by 0.45 eV on average, or 18% (HSE06 by 0.30 eV). The scale of Zr is set in a metallic crystal, and carries over to other materials less well. On such scales r²SCAN's binding energies of gases were off from measurements by -0.1 to +0.1 eV for Sn, -1.2 to -0.3 eV for Ti, -1.1 to -0.3 eV for Cr, +0.3 to +0.4 eV for Fe and +0.2 to +0.9 eV for Co (at most 0.3%), and no other element was tested. A distance between such a line and another element's has that error too, and shifts between like compounds should be surer. On the molecules by which we chose the PAW files, r²SCAN's shifts differed on average from those of all-electron PySCF, whose whole core relaxes, by 0.03 eV for F (3%; 8 molecules; 0.01 eV in the final-state part alone), 0.05 eV for C (1%; 10 molecules; 0.03 eV in the final-state part alone), 0.05 eV for Zr (2%; 4 molecules; 0.05 eV in the final-state part alone) and 0.03 eV for O (2%; 8 molecules; 0.05 eV in the final-state part alone). In tests on a few insulators and semiconductors, a line moved by 0.03 eV on average and 0.16 at most with the holes twice as far apart, at the same coverage (21 holes, in PBEsol); by 0.03 eV on average and 0.10 at most with a thicker slab (9 holes, in PBEsol); by 0.01 eV on average and 0.08 at most with a finer k-mesh (15 holes, in PBEsol); by 0.03 eV on average and 0.13 at most with a cutoff of 600 eV and exact projectors (9 holes, in r²SCAN). Between our thin slabs of one compound, the distance of the substrate's own lines from each other varies by up to about 0.4 eV (0.7 in SrTiO₃). No shift of a surface species from a free molecule was checked against measurements, and such a one also has the error of the face's vacuum level. The lines are for this coverage, and include the field of the species in the other cells. In three PBEsol tests outside metals, a quarter of the coverage moved a line by 0.14 to 0.37 eV, or 14 to 27% of the species' change to the vacuum level. A line also depends on its structure: bonds 0.02 Å shorter moved one molecule's Hf 4f by 0.22 eV.", "substrate": {"about": "Its own lines are of a hole on one atom near the clean slab's middle, which is only 5 Å under its outermost atoms, moved by their initial-state shifts to the mean of that element's atoms there.", "binding_energy_eV": {"Zr 3d5/2": {"r²SCAN": 186.1, "HSE06": 186.12, "PBEsol": 185.78}, "O 1s": {"r²SCAN": 534.66, "HSE06": 534.63, "PBEsol": 534.83}}, "standard_deviation_of_those_atoms'_levels_in_r²SCAN_eV": {"Zr": 0.05, "O": 0.22}, "electronic_permittivity_in_the_slab's_middle_in_r²SCAN": 4.9, "change_of_the_vacuum_level_from_the_clean_face's_in_r²SCAN_eV": -0.39}, "lines": [{"line": "F 1s", "atom": "F1", "which_is": "F, bonded to Zr of the surface", "atoms_like_it_with_itself": 1, "bond_lengths_ang": {"surface Zr": [2.0]}, "height_over_the_clean_face's_outermost_heavy_atom_ang": 0.8, "binding_energy_eV": {"r²SCAN": 688.43, "HSE06": 688.36, "PBEsol": 688.49}, "shifts": [{"from": "free CF2's F bonded to C", "eV": {"r²SCAN": -7.06, "HSE06": -7.1, "PBEsol": -7.04}, "initial-state_part_in_r²SCAN_eV": -4.46, "final-state_part_in_r²SCAN_eV": -2.6}], "in_r²SCAN": {"bader_charge_without_and_with_the_hole_e": [-0.75, 0.0], "species'_gain_of_bader_electrons_with_the_hole": 0.27, "correction_for_the_hole's_images_already_included_eV": 2.45}}, {"line": "C 1s", "atom": "C2", "which_is": "C in CF, bonded to F, and to O and Zr of the surface", "atoms_like_it_with_itself": 1, "bond_lengths_ang": {"F": [1.32], "surface O": [1.28], "surface Zr": [2.49]}, "height_over_the_clean_face's_outermost_heavy_atom_ang": 0.7, "binding_energy_eV": {"r²SCAN": null, "HSE06": null, "PBEsol": null}}, {"line": "F 1s", "atom": "F3", "which_is": "F in CF, bonded to C", "atoms_like_it_with_itself": 1, "bond_lengths_ang": {"C": [1.32]}, "height_over_the_clean_face's_outermost_heavy_atom_ang": 1.5, "doubt": "Its energy was slow to settle, probably as electrons drifted into a level that the hole pulls down. So every functional's value may include some or all of that transfer, and a measured line may be split, or lie higher. ", "binding_energy_eV": {"r²SCAN": 693.42, "HSE06": 693.57, "PBEsol": 693.35}, "shifts": [{"from": "free CF2's F bonded to C", "eV": {"r²SCAN": -2.07, "HSE06": -1.89, "PBEsol": -2.18}, "initial-state_part_in_r²SCAN_eV": 0.01, "final-state_part_in_r²SCAN_eV": -2.08}], "in_r²SCAN": {"bader_charge_without_and_with_the_hole_e": [-0.68, 0.04], "species'_gain_of_bader_electrons_with_the_hole": 0.43, "correction_for_the_hole's_images_already_included_eV": 2.56}}, {"line": "Zr 3d5/2", "atom": "Zr4", "which_is": "surface Zr bonded to 6 O, and to C of the species", "atoms_like_it_with_itself": 1, "bond_lengths_ang": {"O": [2.08, 2.12, 2.13, 2.16, 2.16, 2.22], "species C": [2.49]}, "height_over_the_clean_face's_outermost_heavy_atom_ang": -1.8, "binding_energy_eV": {"r²SCAN": 186.08, "HSE06": 186.11, "PBEsol": 185.76}, "shifts": [{"from": "the substrate's own line", "eV": {"r²SCAN": -0.02, "HSE06": -0.01, "PBEsol": -0.02}, "initial-state_part_in_r²SCAN_eV": -0.1, "final-state_part_in_r²SCAN_eV": 0.08}], "in_r²SCAN": {"bader_charge_without_and_with_the_hole_e": [2.61, 2.65], "correction_for_the_hole's_images_already_included_eV": 2.19}}, {"line": "O 1s", "atom": "O5", "which_is": "surface O bonded to H, and to C of the species", "atoms_like_it_with_itself": 1, "bond_lengths_ang": {"H": [0.98], "species C": [1.28]}, "height_over_the_clean_face's_outermost_heavy_atom_ang": 1.3, "doubt": "Its energy was slow to settle, probably as electrons drifted into a level that the hole pulls down. So every functional's value may include some or all of that transfer, and a measured line may be split, or lie higher. ", "binding_energy_eV": {"r²SCAN": 540.64, "HSE06": 540.85, "PBEsol": 540.54}, "shifts": [{"from": "the substrate's own line", "eV": {"r²SCAN": 5.98, "HSE06": 6.21, "PBEsol": 5.71}, "initial-state_part_in_r²SCAN_eV": 4.19, "final-state_part_in_r²SCAN_eV": 1.79}], "in_r²SCAN": {"bader_charge_without_and_with_the_hole_e": [-1.23, -0.8], "correction_for_the_hole's_images_already_included_eV": 2.54}}, {"line": "Zr 3d5/2", "atom": "Zr6", "which_is": "surface Zr bonded to 6 O, and to F of the species", "atoms_like_it_with_itself": 1, "bond_lengths_ang": {"O": [2.12, 2.15, 2.18, 2.21, 2.23, 2.3], "species F": [2.0]}, "height_over_the_clean_face's_outermost_heavy_atom_ang": -1.2, "binding_energy_eV": {"r²SCAN": 186.38, "HSE06": 186.41, "PBEsol": 186.06}, "shifts": [{"from": "the substrate's own line", "eV": {"r²SCAN": 0.27, "HSE06": 0.29, "PBEsol": 0.27}, "initial-state_part_in_r²SCAN_eV": 0.05, "final-state_part_in_r²SCAN_eV": 0.22}], "in_r²SCAN": {"bader_charge_without_and_with_the_hole_e": [2.71, 2.78], "correction_for_the_hole's_images_already_included_eV": 2.22}}], "agreement_of_the_functionals": {"shifts_whose_sign_they_agree_on": 4, "shifts_whose_sign_they_disagree_on": 0, "other_shifts_within_0.1_eV_of_zero_in_one_or_more": 1, "their_mean_span": "0.18 eV, or 6% of the shifts' mean size"}, "clean_face's_top_atoms'_binding_energies_in_r²SCAN_eV": ["O bonded to H and 2 Zr, 0.0 Å deep: 535.68", "O bonded to H and 2 Zr, 0.3 Å deep: 536.22", "Zr bonded to 7 O, 1.2 Å deep: 186.55", "O bonded to 3 Zr, 1.2 Å deep: 534.07", "Zr bonded to 6 O, 1.7 Å deep: 185.88", "O bonded to 4 Zr, 2.6 Å deep: 534.58", "Zr bonded to 7 O, 2.0 Å deep: 186.24", "O bonded to 3 Zr, 1.8 Å deep: 534.34", "O bonded to 3 Zr, 2.8 Å deep: 534.17"], "structure": {"about": "In Å, with z along the outward normal. The atoms with lines are numbered, and the rest of the species and the slab's nearest atoms follow.", "cell_ang": [[11.97, 0.0, 0.0], [-4.981, 11.115, 0.0], [0.0, 0.0, 23.0]], "atoms": ["F1 0.00 0.00 0.00", "C2 -2.39 -0.95 -0.09", "F3 -1.96 -1.85 0.78", "Zr4 -2.53 -1.43 -2.53", "O5 -2.71 0.14 0.52", "Zr6 0.47 0.15 -1.94", "H -2.40 0.14 1.45", "O -4.46 -2.02 -2.01", "O 1.51 -0.69 -3.58", "O -2.18 -3.42 -3.15", "O -0.56 -1.91 -1.87", "O 1.90 1.75 -2.00", "O -1.31 0.18 -3.29", "O -3.66 0.40 -2.36", "O -0.63 2.02 -1.70", "O 2.24 -0.88 -1.12", "O -2.96 -1.46 -4.70", "H -3.83 2.09 -0.50", "H 2.35 -0.83 -0.17", "H -3.69 -3.98 -0.52", "O -3.59 2.86 -1.02", "Zr -1.83 -3.31 -5.24", "Zr -5.67 -0.21 -2.42", "Zr 0.65 3.51 -2.42", "Zr 3.26 -1.70 -2.78", "Zr -2.42 2.03 -2.74", "Zr -1.63 0.09 -5.52", "O -0.52 -1.73 -5.36", "Zr -0.04 -3.87 -2.41"]}, "run_times": ["the ground state of a slab in VASP, in PBEsol and then r²SCAN and then HSE06, with its answer to a field (129 atoms): 2,381 s on 16 vCPUs (Intel Xeon).", "a core hole of a slab in VASP, in PBEsol and then r²SCAN and then HSE06, 6 runs (129 atoms): 1,749 to 3,178 s each on 16 vCPUs (AMD EPYC, Intel Xeon)."]}